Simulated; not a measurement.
{"formula": "Pt2IrS6", "space_group": "C2/m", "property": "electric field gradients and quadrupole couplings", "method": {"name": "r²SCAN+rVV10", "program": "dft", "known_error": "These runs use's own PAW data, which differ from the ground state's."}, "notes": ["The gradients are for atoms at rest. Vzz is the tensor's principal value of largest size. A coupling is the size of eQVzz/h, for the isotope's tabulated quadrupole moment Q (Stone, IAEA, INDC(NDS)-0833, 2021). A site's number counts its element's sites in the structure's order.", "Spin–orbit coupling is left out, which can move the gradients at and beside Pt and Ir. In our tests it moved some heavy elements' by next to nothing, and Bi's in Bi₂Se₃ by over half."], "caution": "Some of these results are doubtful; see the notes after them.", "values": {"sites": {"Pt": {"Vzz_1e21_V_per_m2": null}, "Ir": {"Vzz_1e21_V_per_m2": 17.3, "asymmetry": 0.49, "Vzz_axis": "along a", "isotope": "191Ir", "quadrupole_coupling_size_MHz": 342, "highest_NQR_line_MHz": 177}, "S1": {"Vzz_1e21_V_per_m2": -6.93, "asymmetry": 0.26, "isotope": "33S", "quadrupole_coupling_size_MHz": 11.6, "highest_NQR_line_MHz": 5.88}, "S2": {"Vzz_1e21_V_per_m2": -4.88, "asymmetry": 0.05, "isotope": "33S", "quadrupole_coupling_size_MHz": 8.2, "highest_NQR_line_MHz": 4.1}, "S3": {"Vzz_1e21_V_per_m2": 5.27, "asymmetry": 0.91, "isotope": "33S", "quadrupole_coupling_size_MHz": 8.84, "highest_NQR_line_MHz": 4.99}}}, "structure": {"cell": {"a": 10.842, "b": 3.522, "c": 9.784, "beta": 112.65}, "sites": [["Pt", "4i", 0.3325, 0, 0.6666], ["Ir", "2a", 0, 0, 0], ["S", "4i", 0.008, 0, 0.2448], ["S", "4i", 0.3269, 0, 0.4193], ["S", "4i", 0.3427, 0, 0.914]], "relaxed_in": "r²SCAN+rVV10", "starting_structure": "a calculated one from the Alexandria database"}, "ground_state": {"method": "r²SCAN+rVV10", "program": "dft", "energy_above_hull_meV_per_atom": 83, "magnetic_order": "none"}, "notes_on_the_results": {"notes": ["In 10²¹ V/m², Vzz comes out as +9.34 (asymmetry 0.07) at Pt. That isn't given as a value, since it's what is left of large parts that cancel, on which our codes have disagreed.", "By Löwdin's projections in the DFT code, Ir's d orbitals hold 7.74 electrons, and dxy + dx²−y² − (dxz + dyz)/2 − dz² is +0.07, with z along the axis of Vzz. These counts move charge from anions to cations, so they compare only between sites with like neighbours, and to about 0.03 electron. A positive imbalance makes Vzz more positive, but uneven p orbitals, which aren't counted, often outweigh it.", "The gradient at Ir is less sure than the known error says.", "At S1, S2 and S3, a coarser mesh of k-points may change the gradient by up to a quarter, or by 0.04 × 10²¹ V/m² where it is small.", "Where the asymmetry is near 1, Vzz's sign and axis say little."]}, "run_times": {"this_property": ["r²SCAN+rVV10 single point with electric field gradients (9 atoms, 2,304 k-points): 57 s on 16 vCPUs (Intel Xeon).", "r²SCAN+rVV10 single point with electric field gradients on a coarser k-mesh as a check (9 atoms, 1,080 k-points): 73 s on 4 vCPUs (Intel Xeon).", "r²SCAN+rVV10 single point (9 atoms, 540 k-points): 14 s on 16 vCPUs (AMD EPYC).", "Together these used 24 vCPU-minutes."]}}